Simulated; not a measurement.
{"reaction": "SiF4(C2H4) → SiF4 + C2H4", "what": "Loss of C2H4 from (ethylene)tetrafluorosilicon as a neutral molecule, in the gas", "ligands": {"C2H4": "ethylene"}, "about": "Each species is calculated as one uncharged molecule in vacuum, in its lowest form found, whatever its form in a real solid, liquid or vapour. Molecules are chosen to fill series, and some have never been made.", "series": ["Loss of C2H4 from MF4(C2H4) as a neutral molecule, in the gas", "Loss of L from SiF4L as a neutral molecule, in the gas"], "method": {"program": "The DFT code, in Gaussian basis sets, with all electrons and scalar relativity (X2C).", "structures": "Shapes, conformers and spins were searched with the learned potential OrbMol-v2. The lowest few of each spin were then relaxed in PBE0-D3(BJ), which also gave the harmonic vibrations. That used x2c-TZVPPall on C and H, and the energies' basis on other atoms.", "energies": "Single points on those structures, each with a search for lower electronic states, in x2c-TZVPPall (quadruple zeta from K on) with added diffuse functions, and with no counterpoise correction. Open shells are unrestricted, and so is a singlet where that lowers it. Each species has the spin that is lowest in ωB97M-V, which is the main method. ωB97M(2) is a double hybrid.", "CCSD(T)": "On restricted Hartree–Fock orbitals, in x2c-TZVPPall, plus MP2's change on going to x2c-QZVPPall with added diffuse functions. Hf to Hg instead have cc-pwCVTZ-PP and cc-pwCVQZ-PP, with core potentials. The valence is correlated, with any shells just under it, and the rest is frozen. It isn't extrapolated to a complete basis.", "thermal_terms": "An ideal gas at 1 bar, of rigid rotors with PBE0-D3(BJ)'s unscaled harmonic vibrations. The entropy of modes under about 100 cm⁻¹ is damped by Grimme's formula. Only one conformer counts, so entropies and free energies of floppy molecules are rough. All the methods share these terms, and the spin–orbit shift.", "charges_and_bond_orders": "Intrinsic charges and spin populations come from the DFT code's own form of intrinsic atomic orbitals, and bond orders are Wiberg–Mayer indices in similar orbitals.", "spin_orbit_coupling": "Only degenerate radicals' first-order lowering is counted, from their PBE0 orbitals, or for a free atom from the DFT code's built-in PBE atom."}, "check_against_measurements": "This reaction counts as unchecked, as the check had too few cases like it. On 25 measured binding enthalpies of neutral ligands (mostly CO on transition metals, and amines and ethers on group 13), ωB97M-V is off by a mean of 13 kJ/mol (12%), and misses the marks that were set beforehand.", "check_of_the_search": "Of 139 random reactions that were searched again, with 2.5 times the effort and other random starts, 0 of 263 species and 2 of 32 saddles came out over 4 kJ/mol lower. The largest fall in a barrier was 41 kJ/mol (13%). The reaction enthalpies moved by a mean of 0.1 kJ/mol (0.04%). That leaves out 1 whose repeat hadn't ended.", "products_less_reactants": {"enthalpy_at_298_K_kJ_per_mol": {"ωB97M-V": 5.4, "PBE0-D3(BJ)": 5.5, "r²SCAN-D4": 6.7, "ωB97M(2)": 4.1, "CCSD(T)": 3.9}, "agreement": "The 5 values leave its sign open, as at least one is within 4 kJ/mol of zero. They span 3 kJ/mol, or 50% of ωB97M-V's.", "its_parts_kJ_per_mol": {"ωB97M-V electronic energy": 10.5, "spin–orbit shift": 0.0, "PBE0-D3(BJ) zero-point energy": -2.2, "heating to 298 K": -2.9}, "PBE0-D3(BJ)_entropy_at_298_K_J_per_mol_K": 91, "ωB97M-V_Gibbs_energy_at_1_bar_kJ_per_mol": {"298 K": -22, "500 K": -44, "700 K": -67}, "D3(BJ)_dispersion's_part_of_PBE0's_value_kJ_per_mol": 6.4}, "the_broken_bond_in_PBE0-D3(BJ)": {"ligand": "C2H4", "binds": "not bonded to the centre", "distances_Å": {"Si–C": [3.629, 3.631]}, "sum_of_those_bonds'_orders": 0.0, "ligand's_intrinsic_charge_e": 0.01, "ligand's_Bader_charge_e": 0.02, "electronic_energy_to_part_the_unrelaxed_fragments_kJ_per_mol": 11, "their_relaxation_afterwards_kJ_per_mol": {"the rest": -1, "the ligand": 0}}, "ceilings_on_the_rate": {"method": "A rough ceiling, as no path was searched: the equilibrium constant, times the rate at which the two products would rejoin if every collision of hard spheres 5 Å across did so, and at most kT/h. A barrier to rejoining, a change of spin or the need to line up makes the real rate lower, perhaps by powers of ten. It's the forward rate alone, in the high-pressure limit, so a small molecule at a reactor's pressure can be far slower, and a surface far faster. The rates aren't checked against measurements, and an error of 10 kJ/mol changes one 8-fold at 300 °C. The methods share their entropies, whose error can be tenfold too, and isn't in the spread.", "200 °C": "In every method it's at the cap that kT/h sets, 10^13.0 per s, so the energies don't limit it.", "300 °C": "In every method it's at the cap that kT/h sets, 10^13.1 per s, so the energies don't limit it.", "400 °C": "In every method it's at the cap that kT/h sets, 10^13.1 per s, so the energies don't limit it."}, "species": [{"species": "SiF4(C2H4)", "name": "(ethylene)tetrafluorosilicon", "formula": "C2H4F4Si", "spin": "singlet", "starts_relaxed": {"by the learned potential": 48, "by DFT, until clearly higher": 2}, "in_PBE0-D3(BJ)": {"bonds_to_the_centre": [{"ligand": "F", "count": 4, "distances_Å": {"Si–F": 1.564}, "bond_order": 0.7, "relaxed_force_constant_N_per_m": 617, "ligand's_intrinsic_charge_e": -0.54}, {"ligand": "C2H4", "count": 1, "binds": "not bonded to the centre", "distances_Å": {"Si–C": [3.629, 3.631]}, "sum_of_those_bonds'_orders": 0.0, "ligand's_intrinsic_charge_e": 0.01}], "angles_degrees": {"F–Si–F": [108, 109, 110]}, "centre's_charge_e": {"intrinsic": 2.16, "Bader": 3.35}, "dipole_moment_D": 0.45, "highest_filled_level_eV": -8.12, "orbital_gap_eV": 7.73, "zero_point_energy_kJ_per_mol": 169.4, "entropy_at_298_K_J_per_mol_K": 412, "strongest_harmonic_infrared_bands_[cm⁻¹,km/mol]": [[370, 72], [380, 75], [987, 195], [1011, 196], [1027, 386]], "atoms_Å": "Si 0.000 0.000 0.000; F -0.100 -0.595 -1.443; F -1.430 0.431 0.457; F 0.955 1.235 -0.038; F 0.568 -1.100 0.951; C -0.023 0.782 3.544; C 0.198 1.984 3.035; H 0.786 0.162 3.910; H -1.023 0.371 3.615; H 1.197 2.397 2.962; H -0.613 2.604 2.670"}}, {"species": "SiF4", "name": "silicon tetrafluoride", "formula": "F4Si", "spin": "singlet", "starts_relaxed": {"by the learned potential": 16, "by DFT, until clearly higher": 3}, "in_PBE0-D3(BJ)": {"bonds_to_the_centre": [{"ligand": "F", "count": 4, "distances_Å": {"Si–F": 1.561}, "bond_order": 0.7, "relaxed_force_constant_N_per_m": 631, "ligand's_intrinsic_charge_e": -0.54}], "angles_degrees": {"F–Si–F": [109]}, "centre's_charge_e": {"intrinsic": 2.17, "Bader": 3.35}, "dipole_moment_D": 0.0, "highest_filled_level_eV": -12.8, "orbital_gap_eV": 12.28, "zero_point_energy_kJ_per_mol": 33.0, "entropy_at_298_K_J_per_mol_K": 284, "strongest_harmonic_infrared_bands_[cm⁻¹,km/mol]": [[379, 132], [1026, 688]], "atoms_Å": "Si 0.000 0.000 0.000; F -0.203 -1.107 -1.082; F -1.383 0.619 0.378; F 0.654 -0.628 1.271; F 0.932 1.117 -0.567"}}, {"species": "C2H4", "name": "ethylene", "formula": "C2H4", "smiles": "C=C", "spin": "singlet"}], "notes_on_the_results": {"remarks": ["In the lowest form found, C2H4 is only loosely held, over 1.3 times the sum of the covalent radii from the centre."]}, "run_times": ["search over shapes, conformers and spins, with the learned potential OrbMol-v2, 3 runs (5 to 11 atoms): 14 to 40 s each on 4 vCPUs (AMD EPYC).", "PBE0-D3(BJ) relaxations and vibrations, in the DFT code, 3 runs (5 to 11 atoms): 10 to 93 s each on 4 vCPUs (AMD EPYC).", "single points in four functionals, with PBE0's charges and bond orders, in the DFT code, 3 runs (5 to 11 atoms): 13 to 67 s each on 4 vCPUs (AMD EPYC).", "CCSD(T) in a triple-zeta basis, and MP2 in a quadruple-zeta one, in the DFT code (11 atoms): 57 s on 16 vCPUs (AMD EPYC).", "CCSD(T) in a triple-zeta basis, and MP2 in a quadruple-zeta one, in the DFT code (5 atoms): 8 s on 8 vCPUs (AMD EPYC).", "CCSD(T) in a triple-zeta basis, and MP2 in a quadruple-zeta one, in the DFT code (6 atoms): 5 s on 4 vCPUs (AMD EPYC).", "PBE0-D3(BJ) single points of the two unrelaxed fragments, in the DFT code (5 atoms): 8 s on 4 vCPUs (AMD EPYC)."]}